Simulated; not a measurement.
{"formula": "CsGaCl3", "space_group": "P-1", "property": "spin–orbit splittings at the band edges", "method": {"name": "r²SCAN with spin–orbit coupling", "program": "dft", "known_error": "In our tests on 11 semiconductors with no atom heavier than tellurium, r²SCAN's split-off energies were typically 5% under the measured ones (in Carrier and Wei, arXiv:cond-mat/0403409), while its gaps are usually too narrow, and its spin splittings have had only one test against measurement (Sakano et al., arXiv:1205.3005)."}, "notes": ["The bands, and so the gap, were made self-consistent with spin–orbit coupling, with no atom moved.", "The crystal has an inversion, which with time reversal keeps every level twofold, so no band's spins are split.", "Coordinates of k are in the reciprocal axes of the conventional cell.", "The remaining notes are on the crystal's structure and ground state.", "The gap of a halide in r²SCAN+rVV10 is typically 25 to 35% too narrow, by our tests."], "values": {"r²SCAN_gap_without_the_coupling_eV": 4.34, "r²SCAN_gap_with_the_coupling_eV": 4.34, "valence_top_at": "zone-boundary point k = (0, 0, 0.5)", "conduction_bottom_at": "near k = (0.21, −0.08, 0.46)", "valence_spin_splitting_meV": 0, "valence_spin_splitting_coefficient_α_eV_Å": 0, "conduction_spin_splitting_meV": 0, "conduction_spin_splitting_coefficient_α_eV_Å": 0}, "structure": {"cell": {"a": 5.781, "b": 7.229, "c": 8.168, "alpha": 66.99, "beta": 82.31, "gamma": 87.09}, "sites": [["Cs", "2i", 0.2511, 0.1916, 0.1731], ["Ga", "2i", 0.073, 0.3961, 0.6374], ["Cl", "2i", 0.1957, 0.7356, 0.12], ["Cl", "2i", 0.2644, 0.1205, 0.6352], ["Cl", "2i", 0.2922, 0.5689, 0.7337]], "relaxed_in": "r²SCAN+rVV10", "starting_structure": "a guess, made by putting other elements into another crystal's structure, and relaxing or resizing it with learned potentials"}, "ground_state": {"method": "r²SCAN+rVV10", "program": "dft", "energy_above_hull_meV_per_atom": 0, "magnetic_order": "none"}, "notes_on_the_results": {"notes": ["Without the coupling, neither edge is a threefold level that lies clear of the other bands, so no split-off energy is given."]}, "run_times": {"this_property": ["r²SCAN single point (10 atoms, 36 k-points): 9 s on 4 vCPUs (AMD EPYC).", "r²SCAN single point (10 atoms, 140 k-points): 10 s on 16 vCPUs (AMD EPYC).", "r²SCAN single point with band energies (10 atoms, 36 k-points, bands at 140 k-points): 12 s on 16 vCPUs (AMD EPYC).", "r²SCAN single point with band energies (10 atoms, 36 k-points, bands at 38 k-points): 13 s on 4 vCPUs (AMD EPYC).", "r²SCAN+SOC single point with band energies (10 atoms, 36 k-points, with a search for the band edges over many further k-points): 14 s on 16 vCPUs (AMD EPYC).", "Together these used 11 vCPU-minutes."]}}